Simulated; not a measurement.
{"formula": "MgPt", "space_group": "P4/mmm", "property": "orbital make-up of the electronic states", "method": {"name": "r²SCAN, with Löwdin's projections of the states", "program": "our DFT code", "known_error": "In our tests on 61 crystals, our DFT code and VASP agreed within 0.05 eV on a centre and 1 point on a share nine times in ten, but another choice of orbitals often changes a share by 10 to 60% of itself, and typically moves a centre by 0.1 eV, or by 0.3 for an early metal's d and 0.7 for a metal's p."}, "notes": ["Our DFT code projects the states on free atoms' orbitals, made orthogonal by Löwdin's method, and our own script averages over energy, so counts and shares are approximate.", "A shell's centre is the mean energy of the middle 80% of its filled states, over all its element's atoms, and its marks are the means around their 10% and 90% points. Its count includes its share of the bonds, so a formally empty shell has one too.", "Energies are from the Fermi level, and states are counted down to −12 eV. A shell may have gaps between its marks, so its centre is a mean and needn't be a level. Weight in a distant band can pull a mark far out, and the centre too.", "Densities of states are of both spins, and are converged to about 5%, except beside narrow peaks and in dips. Those at the Fermi level are averaged over about 0.1 eV, so beside a steep edge they take in its tail.", "These states are calculated without spin–orbit coupling, which would split Pt 5d."], "caution": "Some of these results are doubtful; see the notes after them.", "structure": {"cell": {"a": 3.207, "c": 3.006}, "sites": [["Mg", "1a", 0, 0, 0], ["Pt", "1d", 0.5, 0.5, 0.5]], "relaxed_in": "r²SCAN", "starting_structure": "a calculated one from the Open Quantum Materials Database"}, "values": {"filled_shells": {"Pt 5d": {"electrons_per_atom": 9.4, "centre_eV": -3.32, "lower_mark_eV": -4.9, "upper_mark_eV": -1.9}}, "states_at_the_fermi_level_per_eV_per_atom": 0.28, "mean_states_per_eV_per_atom_in_ranges_from_the_fermi_level": {"−1.5 to 0 eV": 0.29, "−0.3 to 0 eV": 0.32, "0 to 0.3 eV": 0.26, "0 to 1.5 eV": 0.28}, "shares_at_the_fermi_level_percent": {"Pt 5d": 39, "the rest": 61}, "states_at_the_fermi_level_per_eV_per_atom_of_its_element": {"Pt 5d": 0.22}}, "ground_state": {"method": "r²SCAN", "program": "our DFT code", "energy_above_hull_meV_per_atom": 23, "magnetic_order": "none"}, "notes_on_the_results": {"notes": ["Within 1.5 eV of the Fermi level the density of states, per eV and atom and averaged over about 0.1 eV, is highest (0.41) at the lower end of that range. Within 1.5 eV of the Fermi level it is lowest (0.17) at −0.55 eV.", "The rest of the states lies in shells that aren't named, such as most elements' outer s, or in no orbital, as between the atoms. At the Fermi level it is so large that the named shells are a poor description. Most metals' empty p shells aren't projected on, so their neighbours' counts and shares take in part of that weight.", "The remaining notes are on the crystal's structure and ground state.", "The crystal's relaxation began in space group Pmma with 4 atoms in the primitive cell, and ended within 0.03 Å of the higher symmetry of space group P4/mmm.", "The crystal lies 23 meV per atom above another structure of this formula, one built by analogy with a form of PtZn, in space group P4/mmm too, with much the same sites."]}, "run_times": {"this_property": ["Our DFT code, r²SCAN single point with density of states (2 atoms, 1,452 k-points, 8,800-point k-mesh for the density of states): 10 s on 4 vCPUs (AMD EPYC)."]}}